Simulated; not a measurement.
{"formula": "CuIn5Se4S4", "space_group": "P-42m", "property": "lattice thermal conductivity", "of": {"temperature_K": 300}, "method": {"name": "the phonons' Boltzmann equation with three-phonon, four-phonon and isotope scattering, and wave-like tunnelling between branches, on forces from r²SCAN+rVV10", "program": "The DFT code, phono3py 4.13 and FourPhonon 1.3, with our own scripts for the force constants", "known_error": "In our test of r²SCAN near 300 K on 44 crystals that are bonded in three dimensions, it lay typically 13% above single crystals' measured values and 50% above polycrystals', and one in ten was off by a factor of 2."}, "notes": ["Se and S are ordered here on sites with like surroundings, over which a real sample may mix them at random. The conductivity is the ordered model's. Scattering by disorder is left out, so the disordered alloy's may be several times lower, above all where it mixes unlike masses.", "The conductivity is a mean over directions, for the perfect lattice as it is at 0 K, whether or not that survives to this temperature.", "The force constants were fitted to the forces in 100 randomly displaced supercells, with Born charges found by perturbation theory with r²SCAN.", "The strongest bonds set the cubic forces' share, which says little of a loosely held atom.", "The carriers' medians are weighted by the heat that each mode carries, and that of the free path needn't be the product of the other two. These medians follow whichever modes still carry the heat, so more scattering can raise them.", "Branches are counted from the lowest at each wavevector.", "The phonons' mesh has 605 wavevectors, and a listed mode's share of the heat is that of all its equivalent wavevectors together. The modes nearest Γ also stand for the longer waves that the mesh misses, so their shares, and those of the lowest frequencies, depend on the mesh. The four-phonon rates are sampled at random, so the lifetime and share of a mode that is scattered mostly that way can be far off.", "Tunnelling between branches is in the conductivity, and is left out of the shares of the heat and of the medians.", "An element's sites are numbered in the order in which the structure lists them.", "Wavevectors q are in the reciprocal axes of the conventional cell.", "The remaining notes are on the crystal's structure and ground state.", "r²SCAN+rVV10 puts Cu's and Ag's filled d levels too high, so such a compound's gap is typically 0.6 to 1.1 eV too narrow, and can close."], "values": {"conductivity_W_per_m_K": 3.6, "conductivity_by_axis_W_per_m_K": {"a": 4.0, "b": 4.0, "c": 2.9}, "isotopically_pure_conductivity_W_per_m_K": 3.7, "conductivity_in_100_nm_grains_W_per_m_K": 2.2, "conductivity_by_axis_within_one_100_nm_grain_W_per_m_K": {"a": 2.5, "b": 2.5, "c": 1.6}, "frequency_below_which_heat_is_carried_in_100_nm_grains_cm-1": {"50%": 41, "90%": 75}, "percent_of_heat_by_the_lowest_three_branches_in_100_nm_grains": 54, "lattice_thermal_diffusivity_mm2_per_s": 2.4, "isochoric_heat_capacity_MJ_per_m3_K": 1.5, "heat_carriers": {"median_free_path_nm": 54, "median_speed_km_per_s": 1.7, "median_lifetime_ps": 29, "percent_of_heat_capacity_that_carries_half_the_heat": 1.1}, "frequency_below_which_heat_is_carried_cm-1": {"50%": 33, "90%": 68}, "percent_of_heat_by_frequency_cm-1": {"0 to 20": 24, "20 to 30": 20, "30 to 40": 17, "40 to 50": 16, "50 to 60": 8, "60 to 70": 7, "70 to 80": 4, "over 80": 5}, "percent_of_heat_by_branch": {"1": 25, "2": 20, "3": 23, "4": 7, "5": 5, "6": 2, "7 to 42": 18}, "modes_that_carry_the_most_heat": [{"branch": 3, "at": "q = (1/11, 0, 0)", "equivalent_wavevectors": 4, "frequency_cm-1": 17, "speed_km_per_s": 3.2, "lifetime_ps": 120, "percent_of_heat": 4.5}, {"branch": 3, "at": "q = (1/11, 0, 1/5)", "equivalent_wavevectors": 8, "frequency_cm-1": 28, "speed_km_per_s": 3.2, "lifetime_ps": 56, "percent_of_heat": 4.0}, {"branch": 1, "at": "q = (1/11, 0, 0)", "equivalent_wavevectors": 4, "frequency_cm-1": 12, "speed_km_per_s": 2.2, "lifetime_ps": 160, "percent_of_heat": 2.8}, {"branch": 2, "at": "q = (1/11, 0, 0)", "equivalent_wavevectors": 4, "frequency_cm-1": 13, "speed_km_per_s": 2.4, "lifetime_ps": 110, "percent_of_heat": 2.4}, {"branch": 3, "at": "q = (1/11, 1/11, 0)", "equivalent_wavevectors": 4, "frequency_cm-1": 29, "speed_km_per_s": 3.5, "lifetime_ps": 55, "percent_of_heat": 2.1}, {"branch": 1, "at": "q = (1/11, 0, 1/5)", "equivalent_wavevectors": 8, "frequency_cm-1": 12, "speed_km_per_s": 1.5, "lifetime_ps": 130, "percent_of_heat": 2.0}, {"branch": 3, "at": "q = (0, 0, 1/5)", "equivalent_wavevectors": 2, "frequency_cm-1": 19, "speed_km_per_s": 3.1, "lifetime_ps": 90, "percent_of_heat": 1.9}, {"branch": 1, "at": "q = (2/11, 1/11, 0)", "equivalent_wavevectors": 8, "frequency_cm-1": 20, "speed_km_per_s": 2.5, "lifetime_ps": 53, "percent_of_heat": 1.8}], "heat_capacity_weighted_anharmonic_linewidth_percent_of_frequency": 1.5, "cubic_forces_at_classical_thermal_displacements_percent_of_harmonic": 20, "four_phonon_percent_of_heat_carrying_phonons_scattering": 19, "tunnelling_percent_of_conductivity": 3}, "structure": {"cell": {"a": 5.673, "c": 11.212}, "sites": [["Cu", "1a", 0, 0, 0], ["In", "1b", 0.5, 0.5, 0.5], ["In", "4m", 0, 0.5, 0.2256], ["Se", "4n", 0.2243, 0.2243, 0.3782], ["S", "4n", 0.2512, 0.2512, 0.8993]], "relaxed_in": "r²SCAN+rVV10", "starting_structure": "a calculated one, made by putting other elements into a structure from the Materials Project or the Crystallography Open Database and relaxing it with the learned potential PET-OMat"}, "ground_state": {"method": "r²SCAN+rVV10", "program": "dft", "energy_above_hull_meV_per_atom": 32, "magnetic_order": "none"}, "notes_on_the_results": {"notes": ["The conductivity would be 29% higher without four-phonon scattering, and 1% lower in the relaxation-time approximation.", "Our own correction for the longest sound waves, which phono3py's mesh samples poorly, gives 11% of the conductivity.", "The grains' walls are taken to scatter every phonon. The conductivity in grains includes 0.11 W/(m K) of tunnelling, which was calculated again with the walls' scattering added to the modes' widths. The values by axis within one grain include tunnelling.", "By the fitted force constants, the lowest optical mode at Γ is 43 cm⁻¹, moving the atoms mostly perpendicular to c, with 63% of its kinetic energy on In (62% on In2), 17% on Se and 11% on S; and the lowest mode of the waves that double the cell, at Z, is 27 cm⁻¹, moving the atoms mostly perpendicular to c, with 61% of its kinetic energy on In (45% on In2 and 15% on In1) and 38% on Se. Under 40 cm⁻¹ the fit can be off by tens of cm⁻¹, and can hide a weak instability. A mode can be low because its atoms are heavy, so these shares needn't show which atom is held most loosely.", "A separate calculation of its harmonic spectrum, by frozen waves, found no imaginary mode at its own wavevectors."]}, "run_times": {"this_property": ["Drawing of randomly displaced supercells: 2 s on 4 vCPUs (AMD EPYC).", "r²SCAN+rVV10 single point, 104 runs: from 9 s (42 atoms, 6 k-points) to 35 s (70 atoms, 2×2×2 k-mesh) on 16 vCPUs (AMD EPYC), summing to 33 min.", "r²SCAN DFPT permittivity and Born charges with their ground state (14 atoms, 100 k-points, further k-points of its own for the field's response): 66 s on 16 vCPUs (AMD EPYC).", "phono3py and FourPhonon, phonon Boltzmann transport with three-phonon scattering and randomly sampled four-phonon processes, after a fit of force constants to given forces (14 atoms, 605 three-phonon q-points): 3.4 min on 16 vCPUs (AMD EPYC).", "Together these used 10 vCPU-hours."]}}